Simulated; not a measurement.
{"formula": "Bi4O7", "space_group": "P-1", "property": "surface energy and band edges", "of": {"face": "(1 0 0)", "terminations": ["Bi (out of Bi2O2), with 3 O at 1.03 Å beneath it as cut", "BiO2 (out of Bi2O2), with BiO2 at 1.29 Å, BiO2 at 1.58 Å, Bi2O2 at 2.91 Å and 3 O at 4.02 Å beneath it as cut"]}, "method": {"name": "r²SCAN on a slab", "program": "dft"}, "notes": ["The cut shares one plane's atoms unevenly between the two sides, and a face that ends in a whole plane can have very different values.", "The cut breaks 11.5 Bi–O (2.06 to 2.69 Å) bonds per nm², besides 7.6 Bi–O (2.71 to 2.97 Å) contacts, for the two new faces together.", "The slab's two sides differ, so its energy and stress are their means, and any pair of numbers is in the order of the terminations.", "The slab is bare and stoichiometric. A learned potential (PET-OMat) chose its cut and starting positions, from which r²SCAN relaxed it, with its middle held.", "The values leave out spin–orbit coupling.", "The remaining notes are on the crystal's structure and ground state.", "The gap in r²SCAN is typically 20 to 30% too narrow, by our tests."], "caution": "Some of these results are doubtful; see the notes after them.", "values": {"mean_surface_energy_J_per_m2": null, "ionisation_energy_eV": null, "electron_affinity_eV": null}, "structure": {"cell": {"a": 6.77, "b": 7.01, "c": 7.816, "alpha": 72.7, "beta": 88.79, "gamma": 76.6}, "sites": [["Bi", "1a", 0, 0, 0], ["Bi", "1b", 0, 0, 0.5], ["Bi", "2i", 0.2635, 0.4889, 0.3809], ["Bi", "2i", 0.2737, 0.5203, 0.8749], ["Bi", "2i", 0.4842, 0.0067, 0.7586], ["O", "2i", 0.1115, 0.9113, 0.7733], ["O", "2i", 0.102, 0.6819, 0.535], ["O", "2i", 0.1068, 0.6836, 0.1302], ["O", "2i", 0.2859, 0.0462, 0.4371], ["O", "2i", 0.2842, 0.0677, 0.0237], ["O", "2i", 0.4758, 0.376, 0.6905], ["O", "2i", 0.4739, 0.3386, 0.132]], "relaxed_in": "r²SCAN", "starting_structure": "a measured one from the Crystallography Open Database", "slab": {"atoms": 66, "thickness_A": 19.7, "surface_cell": {"a": 7.01, "b": 7.82, "gamma": 72.7}}}, "ground_state": {"method": "r²SCAN", "program": "dft", "energy_above_hull_meV_per_atom": 0, "magnetic_order": "none"}, "notes_on_the_results": {"notes": ["More than 3.5 Å below the face, neighbouring atoms move 0.5 Å against each other as the slab relaxes, so it may no longer be a piece of this crystal. So its figures are unreliable, and none is given as a value."], "on_the_method": {"known_error": "None applies, since it gives no value."}}, "run_times": {"this_property": ["The learned potential PET-OMat, first guess at the structure, which DFT may not use (22 atoms): 10 s on 4 vCPUs (AMD EPYC).", "The learned potential PET-OMat, screening and relaxations of candidate slabs, 4 runs: from 2.2 min (at most 128 atoms, 1 face) to 8.1 min (at most 128 atoms, 15 faces) on 16 vCPUs, summing to 19 min.", "r²SCAN relaxation in a fixed cell, 12 runs (cell with vacuum): from 2.3 min (66 atoms, 6 k-points, 7 steps) to 33 min (88 atoms, 6 k-points, 23 steps) on 16 vCPUs, summing to 2.1 h.", "r²SCAN single point, 26 runs: from 7 s (22 atoms, 45 k-points) to 22 min (66 atoms, 64 k-points, cell with vacuum) on 16 vCPUs, summing to 76 min.", "r²SCAN single point, 3 runs: from 12 s (22 atoms, 36 k-points) to 86 s (44 atoms, 4 k-points, cell with vacuum) on 4 vCPUs, summing to 2.1 min.", "r²SCAN single point (132 atoms, 32 k-points, cell with vacuum): 20 min on 32 vCPUs (AMD EPYC).", "r²SCAN single point with band energies, 5 runs (66 atoms, bands at 20 k-points, cell with vacuum): from 2.0 min (9 k-points) to 25 min (64 k-points) on 16 vCPUs, summing to 40 min.", "r²SCAN single point with band energies, 2 runs (22 atoms, bands at 1 k-point): 16 s (3×3×3 k-mesh) and 22 s (36 k-points) on 4 vCPUs (AMD EPYC).", "HSE06 single point with band energies (22 atoms, 36 k-points, bands at 5 k-points): 4.7 min on 16 vCPUs (Intel Xeon).", "HSE06 single point, 4 runs (44 atoms, cell with vacuum): from 8.4 min to 13 min (both of those: 4 k-points) on 16 vCPUs (AMD EPYC), summing to 46 min.", "Together these used 93 vCPU-hours.", "These runs were for 7 cuts of its faces together."]}}